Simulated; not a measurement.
{"material": "amorphous Co₇₈B₂₂", "nominal_atomic_percent": {"B": 22.0, "Co": 78.0}, "how_its_cells_were_made": "The learned potential PET-OMat-S 1.0 cooled 4 melts of about 100 atoms (starting temperature 2500 to 2700 K) at 69 to 74 K/ps, with its pressure corrected to DFT's, to 45% of their starting temperature, and then to 300 K in a few ps. VASP, in r²SCAN at one k-point, with collinear spin from a ferromagnetic start, then relaxed each glass's atoms and volume at 0 K. So fast a quench leaves more disorder than a real glass has, and the composition may really crystallise or unmix.", "cell": "Number 4 of 4. One cell's values scatter about the glass's.", "atoms_in_the_cell": {"B": 22, "Co": 78}, "structure": {"method": "A learned potential's quench, relaxed in r²SCAN by VASP.", "cubic_cell_side_angstrom": 9.875, "positions_angstrom": {"B": [[6.43, 1.04, 6.72], [5.19, 1.6, 9.67], [3.54, 5.37, 6.12], [1.34, 4.97, 1.79], [8.18, 3.77, 7.86], [8.23, 3.89, 6.09], [7.73, 4.43, 0.99], [4.6, 7.76, 7.93], [5.29, 0.6, 3.07], [8.19, 0.95, 3.02], [0.09, 1.15, 6.61], [2.35, 1.38, 1.78], [3.19, 8.25, 3.11], [6.8, 8.44, 5.1], [7.42, 6.75, 9.19], [4.36, 3.64, 2.32], [8.72, 6.89, 3.02], [7.35, 6.95, 5.86], [1.99, 3.0, 9.2], [6.08, 7.8, 2.09], [1.06, 7.76, 0.42], [3.18, 0.79, 6.36]], "Co": [[1.03, 6.94, 8.35], [9.87, 3.78, 0.9], [6.35, 2.89, 8.22], [0.52, 1.28, 2.75], [7.54, 6.55, 1.33], [4.0, 3.38, 9.09], [4.96, 9.41, 9.19], [3.08, 7.65, 9.6], [1.97, 9.31, 1.45], [7.27, 5.42, 7.14], [1.87, 5.14, 9.63], [8.18, 2.52, 9.6], [2.42, 3.27, 1.27], [8.95, 5.55, 5.06], [0.03, 5.06, 7.12], [4.46, 8.99, 1.58], [5.32, 9.24, 6.44], [0.01, 6.22, 1.1], [9.71, 8.4, 2.11], [8.0, 9.4, 6.63], [8.51, 4.87, 2.85], [3.12, 9.29, 7.77], [6.93, 0.62, 8.65], [3.26, 2.91, 5.94], [0.62, 3.63, 3.36], [9.26, 0.52, 4.77], [6.85, 6.8, 3.8], [3.15, 0.33, 3.32], [8.9, 7.99, 4.77], [6.83, 0.58, 4.68], [4.55, 1.15, 4.99], [5.35, 7.09, 0.17], [8.91, 7.24, 7.21], [9.0, 8.02, 9.47], [8.73, 5.23, 9.2], [5.97, 3.2, 0.84], [6.27, 5.05, 9.35], [4.6, 6.62, 2.68], [4.09, 5.15, 0.85], [0.81, 9.1, 6.64], [5.25, 6.67, 5.98], [1.26, 8.73, 3.93], [6.1, 4.87, 2.43], [4.48, 4.48, 4.49], [1.85, 1.56, 7.64], [6.5, 0.91, 1.4], [6.73, 4.73, 4.81], [6.97, 8.74, 0.44], [7.53, 8.93, 2.87], [8.1, 2.65, 2.03], [1.26, 9.33, 9.08], [4.99, 4.29, 6.99], [6.61, 7.84, 7.84], [2.9, 7.12, 6.96], [0.75, 6.23, 3.49], [4.1, 5.8, 8.39], [3.11, 8.89, 5.38], [2.32, 6.94, 1.83], [1.84, 4.78, 5.15], [2.86, 4.92, 2.96], [8.2, 2.03, 6.8], [8.78, 0.37, 1.0], [0.16, 3.08, 8.3], [5.11, 8.65, 3.97], [3.12, 6.74, 4.49], [1.69, 1.07, 5.06], [8.29, 2.78, 4.36], [6.1, 2.74, 5.72], [0.81, 1.57, 0.31], [5.93, 2.6, 3.34], [2.89, 2.65, 3.63], [3.1, 1.08, 9.66], [0.95, 6.93, 5.75], [9.28, 0.57, 8.47], [4.3, 1.72, 1.72], [0.42, 3.0, 5.77], [2.26, 4.28, 7.49], [4.58, 1.46, 7.61]]}}, "density": {"method": "The volume that VASP's r²SCAN gave after the learned potential's quench.", "known_error": "Against 31 measured amorphous metals it was 3% high on average, and its root-mean-square error in a change was 9%.", "g_per_cm3": 8.34}}